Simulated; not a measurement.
{"formula": "Mg6ZnCrO8", "space_group": "P4/mmm", "property": "orbital make-up of the electronic states", "method": {"name": "r²SCAN+U (U = 1 eV on Cr), with Löwdin's projections of the states", "program": "our DFT code", "known_error": "In our tests on eleven compounds of Cr to Ni, VASP's U, which acts on other orbitals than our DFT code's, gave the d states 1 to 9 points more of the valence edge, in one made the lowest empty state another band's, and moved the d states' centre up by up to 0.4 eV and the anion's p down by up to 0.6 in the five where those were compared, while another choice of orbitals often changes a share by 10 to 60% of itself."}, "notes": ["Our DFT code projects the states on free atoms' orbitals, made orthogonal by Löwdin's method, and our own script averages over energy, so counts and shares are approximate.", "A shell's centre is the mean energy of the middle 80% of its filled states, over all its element's atoms, and its marks are the means around their 10% and 90% points. Its count includes its share of the bonds, so a formally empty shell has one too.", "What a shell has below the lowest energy that is counted, as in the 2s bands of N, O and F, is left out, so its count can be short.", "In our tests against measurement (in arXiv:1505.05245 and arXiv:2007.11150), r²SCAN put the d states of Zn and Cd 1.6 to 3.2 eV too high.", "Energies are from the Fermi level, and states are counted down to −12 eV, or −17 for Zn 3d. A shell may have gaps between its marks, so its centre is a mean and needn't be a level. Weight in a distant band can pull a mark far out, and the centre too.", "The U lowers the filled states of the shell that it acts on and raises the empty ones, so these figures depend on its size.", "Densities of states are of both spins, and are converged to about 5%, except beside narrow peaks and in dips. Those at the Fermi level are averaged over about 0.1 eV, so beside a steep edge they take in its tail.", "The rest of the states lies in shells that aren't named, such as most elements' outer s, or in no orbital, as between the atoms. Most metals' empty p shells aren't projected on, so their neighbours' counts and shares take in part of that weight.", "The remaining notes are on the crystal's structure and ground state.", "r²SCAN+U can choose the wrong magnetic order, or give one to a crystal that really has none."], "caution": "The crystal's structure or ground state is in some doubt; see the notes after the results.", "values": {"filled_shells": {"Zn 3d": {"electrons_per_atom": 9.9, "centre_eV": -8.8, "lower_mark_eV": -9.7, "upper_mark_eV": -6.6}, "Cr 3d": {"electrons_per_atom": 4.5, "centre_eV": -3.51, "lower_mark_eV": -7.9, "upper_mark_eV": -0.8}, "O 2p": {"electrons_per_atom": 5.4, "centre_eV": -6.86, "lower_mark_eV": -9.0, "upper_mark_eV": -5.4}}, "states_at_the_fermi_level_per_eV_per_atom": 0.057, "mean_states_per_eV_per_atom_in_ranges_from_the_fermi_level": {"−1.5 to 0 eV": 0.042, "−0.3 to 0 eV": 0.05, "0 to 0.3 eV": 0.069, "0 to 1.5 eV": 0.063}, "shares_at_the_fermi_level_percent": {"Cr 3d": 66, "O 2p": 17, "the rest": 16}, "states_at_the_fermi_level_per_eV_per_atom_of_its_element": {"Zn 3d": 0.001, "Cr 3d": 0.61, "O 2p": 0.02}}, "structure": {"cell": {"a": 4.256, "c": 8.423}, "sites": [["Mg", "1a", 0, 0, 0], ["Mg", "1b", 0, 0, 0.5], ["Mg", "4i", 0, 0.5, 0.2493], ["Zn", "1c", 0.5, 0.5, 0], ["Cr", "1d", 0.5, 0.5, 0.5], ["O", "2e", 0, 0.5, 0.5], ["O", "2f", 0, 0.5, 0], ["O", "2g", 0, 0, 0.2499], ["O", "2h", 0.5, 0.5, 0.2503]], "relaxed_in": "r²SCAN+U (U = 1 eV on Cr)", "starting_structure": "a calculated one from the Materials Project"}, "ground_state": {"method": "r²SCAN+U", "program": "our DFT code", "energy_above_hull_meV_per_atom": 108, "magnetic_order": "antiferromagnetic", "kind_of_order_is_decided_in_this_method": false}, "notes_on_the_results": {"notes": ["Within 1.5 eV of the Fermi level the density of states, per eV and atom and averaged over about 0.1 eV, is highest (0.11) at +0.55 eV. It stays above half of that from −0.03 to +0.78 eV. Unaveraged, it is under 0.002, as in a gap or a very light band, from about −2.07 to −1.47 eV.", "The remaining notes are on the crystal's structure and ground state.", "The magnetic order is undecided, since the lowest states are too close to rank with confidence.", "The Cr ions lie on a symmetry axis and, by a rough count from the net moment, may have their d level partly filled, and no run started from a Jahn–Teller distortion that alternates from ion to ion. So r²SCAN+U could have missed a gap that needs such a distortion, or an order of the orbitals or charges.", "The electrons with a U may settle in several states, and this is the lowest that a search found in this cell.", "The ground state's Fermi level lies about 1.4 eV above a gap of about 0.6 eV, with 2 electrons between them for every 32 atoms.", "The crystal comes out as a metal with its U, which suits insulators: a U favours moments, and an order of charges or orbitals that would open a gap can be missed."]}, "run_times": {"this_property": ["Our DFT code, r²SCAN+U single point with density of states (32 atoms, 192 k-points, 1,024-point k-mesh for the density of states, spin-polarised): 83 s on 16 vCPUs (AMD EPYC)."]}}